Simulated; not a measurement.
{"formula": "RbTlCaI4", "space_group": "I4mm", "property": "orbital make-up of the electronic states", "method": {"name": "r²SCAN+rVV10, with Löwdin's projections of the states", "program": "our DFT code", "known_error": "In our tests on 61 crystals, our DFT code and VASP agreed within 0.05 eV on a centre and 1 point on a share nine times in ten, but another choice of orbitals often changes a share by 10 to 60% of itself, and typically moves a centre by 0.1 eV, or by 0.3 for an early metal's d and 0.7 for a metal's p."}, "notes": ["Our DFT code projects the states on free atoms' orbitals, made orthogonal by Löwdin's method, and our own script averages over energy, so counts and shares are approximate.", "A shell's centre is the mean energy of the middle 80% of its filled states, over all its element's atoms, and its marks are the means around their 10% and 90% points. Its count includes its share of the bonds, so a formally empty shell has one too.", "Energies are from the valence-band top, and states are counted down to −17 eV. A shell may have gaps between its marks, so its centre is a mean and needn't be a level. Weight in a distant band can pull a mark far out, and the centre too.", "The shares of the highest filled and the lowest empty state are means over any states that are degenerate with them. Those within 0.3 eV can differ, since a flatter band nearby can outweigh that state.", "The rest of the states lies in shells that aren't named, such as most elements' outer s, or in no orbital, as between the atoms. Most metals' empty p shells aren't projected on, so their neighbours' counts and shares take in part of that weight.", "The empty d shell of Ca is projected on for the shares, and not for the counts.", "The d shell of Ca is wide enough to take in part of the neighbours' states, so its weight in the filled states can be too high.", "These states are calculated without spin–orbit coupling, which would split I 5p, Rb 4p and Tl 6p.", "The remaining notes are on the crystal's structure and ground state.", "Without spin–orbit coupling, the gap in r²SCAN+rVV10 of a halide of Tl or Pb is typically about 10% too narrow.", "With spin–orbit coupling a gap in r²SCAN+rVV10 is usually too narrow, so it needn't be nearer the real one than the gap without."], "values": {"filled_shells": {"Rb 4p": {"electrons_per_atom": 6.0, "centre_eV": -10.11, "lower_mark_eV": -10.2, "upper_mark_eV": -10.0}, "Tl 6s": {"electrons_per_atom": 2.0, "centre_eV": -4.23, "lower_mark_eV": -4.5, "upper_mark_eV": -1.4}, "Tl 6p": {"electrons_per_atom": 0.8, "centre_eV": null, "lower_mark_eV": null, "upper_mark_eV": -0.6}, "I 5p": {"electrons_per_atom": 5.6, "centre_eV": -1.14, "lower_mark_eV": -2.4, "upper_mark_eV": -0.3}}, "shares_within_0.3_eV_of_the_valence_band_top_percent": {"I 5p": 98, "Tl 6p": 1, "the rest": 1}, "shares_within_0.3_eV_of_the_conduction_band_bottom_percent": {"Tl 6p": 80, "I 5p": 6, "Ca 3d": 5, "the rest": 10}, "shares_of_the_highest_filled_state_percent": {"I 5p": 99}, "shares_of_the_lowest_empty_state_percent": {"Tl 6p": 82, "Ca 3d": 8, "I 5p": 2, "the rest": 8}}, "structure": {"cell": {"a": 6.009, "c": 17.8}, "sites": [["Rb", "2a", 0, 0, 0], ["Tl", "2a", 0, 0, 0.2714], ["Ca", "2a", 0, 0, 0.633], ["I", "2a", 0, 0, 0.4578], ["I", "2a", 0, 0, 0.8045], ["I", "4b", 0, 0.5, 0.1354]], "relaxed_in": "r²SCAN+rVV10", "starting_structure": "a calculated one from the Alexandria database"}, "ground_state": {"method": "r²SCAN+rVV10", "program": "our DFT code", "energy_above_hull_meV_per_atom": 96, "magnetic_order": "none"}, "notes_on_the_results": {"notes": ["Part of Tl 6p lies far down, among the s bands, which pull its lower mark down to −11.3 eV, and can pull its centre too, which comes out at −2.59 eV, so neither is given as a value.", "The highest energy at which Rb 4p holds most of the states is −10.01 eV, and the next band begins 5.45 eV above that."]}, "run_times": {"this_property": ["Our DFT code, r²SCAN+rVV10 single point with density of states, 2 runs (7 atoms, 5×5×5 k-mesh, 10×10×10 k-mesh for the density of states): 35 to 42 s each on 16 vCPUs (Intel Xeon).", "Of these, the runs added for the analysis of the shells (methods run: r²SCAN+rVV10) used 11 vCPU-minutes.", "Of these, the runs added for the analysis of the band edges (methods run: r²SCAN+rVV10) used 9.3 vCPU-minutes.", "A calculation may also rest on runs that weren't added for it."]}}